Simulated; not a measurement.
{"material": "amorphous C₅₇Si₂₂H₂₁ at 2.175 g/cm³", "nominal_atomic_percent": {"C": 57.0, "H": 21.0, "Si": 22.0}, "how_its_cells_were_made": "Learned potentials (NEPs) cooled 6 melts of about 114 atoms (starting temperature 3800 to 4000 K) at 8.4 to 35 K/ps, at the stated density. Of several coolings of each, the amorphous one of lowest energy was annealed by the learned potential PET-MAD. The amorphous ones were 4 from NEP89. VASP, in r²SCAN+rVV10 without spin, then relaxed each glass's atoms at 0 K. Springs hindered gas molecules from forming while it was hot. The density is an input. So fast a quench leaves far more dangling bonds than a real film has, and the composition may really crystallise or unmix.", "cell": "Number 4 of 4. One cell's values scatter about the glass's.", "atoms_in_the_cell": {"C": 65, "H": 24, "Si": 25}, "structure": {"method": "A learned potential's quench, last relaxed in r²SCAN+rVV10 by our DFT code.", "cubic_cell_side_angstrom": 10.479, "positions_angstrom": {"C": [[7.6, 8.98, 4.38], [6.28, 2.18, 9.15], [6.74, 9.07, 8.14], [5.48, 9.94, 6.07], [5.8, 2.26, 2.95], [2.37, 2.94, 8.11], [5.08, 6.23, 1.67], [0.34, 8.31, 6.9], [5.47, 4.19, 10.34], [1.45, 7.48, 3.71], [6.31, 6.99, 6.96], [1.73, 3.64, 1.44], [5.72, 0.79, 3.22], [0.93, 4.48, 2.26], [9.22, 3.62, 0.4], [6.58, 0.49, 6.7], [9.25, 7.32, 0.01], [8.37, 3.32, 9.81], [4.84, 6.49, 0.32], [3.04, 0.43, 9.45], [7.24, 1.66, 0.96], [9.72, 1.0, 3.96], [7.58, 10.2, 7.74], [9.15, 6.25, 7.63], [2.39, 6.88, 2.95], [9.48, 8.62, 7.35], [8.65, 1.12, 3.1], [2.28, 2.8, 9.62], [5.83, 3.92, 1.18], [7.22, 7.82, 7.75], [5.05, 7.25, 4.53], [1.14, 9.38, 6.44], [10.47, 7.26, 3.49], [7.56, 2.05, 9.92], [10.13, 6.71, 2.16], [6.58, 5.56, 6.4], [7.39, 1.27, 5.68], [4.9, 5.39, 9.91], [0.62, 0.7, 3.59], [2.32, 2.44, 2.01], [0.88, 0.25, 6.87], [5.5, 4.94, 2.12], [9.27, 5.96, 10.15], [10.42, 5.4, 1.72], [9.55, 7.65, 1.3], [5.52, 4.58, 3.49], [1.82, 3.79, 10.47], [2.66, 1.54, 10.2], [3.26, 1.6, 5.26], [8.6, 7.58, 7.61], [5.43, 3.25, 3.89], [3.8, 0.42, 8.17], [2.64, 1.44, 1.14], [5.4, 3.18, 9.34], [9.9, 0.58, 7.29], [8.91, 5.47, 8.88], [4.29, 5.43, 8.61], [8.39, 4.21, 8.68], [3.27, 9.64, 3.81], [8.98, 9.9, 7.31], [6.28, 2.67, 1.68], [3.78, 9.01, 2.52], [8.53, 1.69, 1.77], [9.68, 4.97, 0.58], [9.42, 2.64, 1.42]], "H": [[7.54, 6.18, 3.96], [0.69, 0.37, 2.54], [0.45, 6.0, 5.61], [6.96, 2.26, 5.48], [2.98, 8.98, 1.79], [1.36, 8.8, 8.87], [7.69, 8.42, 3.45], [10.07, 6.62, 4.29], [2.96, 0.49, 1.54], [5.85, 4.86, 6.83], [6.78, 9.34, 1.39], [9.95, 8.21, 3.62], [2.57, 10.39, 3.46], [8.56, 8.9, 4.9], [9.34, 10.3, 9.93], [10.25, 2.76, 2.09], [9.41, 8.66, 1.65], [1.52, 9.33, 0.69], [1.46, 4.72, 10.04], [4.57, 9.62, 2.11], [2.06, 6.31, 2.08], [4.99, 0.26, 0.46], [0.88, 10.33, 4.23], [8.9, 8.06, 9.79]], "Si": [[4.47, 0.25, 4.65], [4.11, 3.72, 8.0], [4.37, 3.08, 5.48], [2.32, 9.22, 9.92], [7.31, 0.35, 4.07], [8.72, 0.75, 8.95], [5.39, 1.48, 7.76], [1.97, 2.04, 3.86], [3.59, 6.93, 5.65], [4.52, 6.94, 7.68], [1.38, 4.26, 7.18], [2.8, 4.81, 5.4], [9.98, 3.69, 5.76], [9.26, 1.5, 5.74], [4.37, 8.12, 9.95], [8.23, 4.79, 6.88], [6.12, 0.19, 1.42], [4.21, 7.28, 2.9], [0.44, 6.44, 7.03], [1.05, 4.11, 4.08], [2.2, 8.61, 5.02], [2.44, 1.28, 7.01], [6.23, 5.84, 4.59], [4.89, 9.36, 7.86], [6.17, 8.36, 5.42]]}}, "density": {"method": "It's an input.", "g_per_cm3": 2.18}, "pressure": {"method": "The static pressure at that density, in r²SCAN+rVV10 by our DFT code.", "known_error": "It was within 1.5 GPa of VASP's in 19 films. It depends on the quench, and isn't a prediction of a deposited film's stress.", "gpa": 3.1}, "thermal_conductivity": {"method": "Calculated by the harmonic theory of Allen and Feldman, in r²SCAN+rVV10 without spin, by our plane-wave PAW DFT code. That relaxed the cell's atoms again at its volume, to 0.003 eV/Å, and found its force constants by perturbation theory, at 500 eV and the k-point (¼, ¼, ¼). They were interpolated to 4×4×4 wavevectors. The long-ranged forces of the Born charges are left out in this cell, where the filled and empty levels at that k-point, which may be a defect's, lie within 0.5 eV, and the levels there are smeared by 0.05 eV. A mode's diffusivity sums its couplings to the others by the heat flux, and we gave that sum's delta function a Gaussian's standard deviation of 2.1 meV, which is four spacings of the lower half of the modes. The modes have Bose–Einstein statistics, and the structure is frozen at every temperature. Anharmonicity, the long free paths of sound waves, any electrons' heat and a film's interfaces are left out.", "known_error": "It failed its check, and can read far too low. For 17 films of silicon nitride, silicon and carbon at room temperature, it gave a median 0.7 of the measured value, and 0.4 to 1.0 for eight in ten. It told them apart no better than one constant does. Hydrogenated silicon came out at a third of the measured value, and a bulk diamond-like carbon at under a tenth. Three carbon films read 0.8 to 1.5 at room temperature, and 0.4 to 0.9 at 100 K.", "at_300_k_w_per_m_k": 0.817, "along_x_y_and_z_at_300_k_w_per_m_k": [0.678, 0.851, 0.922], "by_temperature_w_per_m_k": {"100 K": 0.346, "150 K": 0.526, "200 K": 0.656, "250 K": 0.749, "300 K": 0.817, "400 K": 0.904, "500 K": 0.955, "600 K": 0.987}}, "notes_on_the_results": {"remarks": ["2 of the 6 melts ended with crystallites or stacked layers, and are left out."]}, "run_times": ["r²SCAN+rVV10 relaxation, perturbation theory and Allen–Feldman sums in our DFT code (114 atoms): 483 s on 16 vCPUs (AMD EPYC)."]}